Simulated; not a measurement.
{"formula": "CsK2Au3As2", "space_group": "R-3m", "property": "band gap", "method": {"name": "HSE06, without phonons or spin–orbit coupling, but for the values that name the coupling", "program": "dft", "known_error": "In our tests on 150 semiconductors to which it gave 1 to 4 eV, HSE06 missed the measured gap by 0.3 eV on average, and was up to about 1 eV too narrow in ionic ones."}, "notes": ["The change that spin–orbit coupling makes to the gap is from HSE06 made self-consistent with it.", "In our tests on 16 gaps under 4 eV, HSE06 with the coupling was 0.2 eV narrower than measured on average, and it can be 1 eV narrower in an ionic crystal.", "Coordinates of k are in the reciprocal axes of the conventional cell."], "structure": {"cell": {"a": 6.143, "c": 20.599}, "sites": [["Cs", "3a", 0, 0, 0], ["K", "6c", 0, 0, 0.4154], ["Au", "9d", 0.5, 0, 0.5], ["As", "6c", 0, 0, 0.2528]], "relaxed_in": "r²SCAN+rVV10", "starting_structure": "a calculated one, made by putting other elements into a structure from the Materials Project or the Crystallography Open Database and relaxing it with the learned potential PET-OMat"}, "values": {"band_gap_eV": 1.47, "gap_type": "direct", "valence_top_at": "zone-boundary point k = (0, 0, 1.5)", "conduction_bottom_at": "zone-boundary point k = (0, 0, 1.5)", "least_direct_gap_eV": 1.47, "band_gap_with_spin_orbit_eV": 1.2, "least_direct_gap_with_spin_orbit_eV": 1.2}, "ground_state": {"method": "r²SCAN+rVV10", "program": "dft", "energy_above_hull_meV_per_atom": 0, "band_gap_eV": 1.15, "band_gap_with_spin_orbit_eV": 0.88, "magnetic_order": "none"}, "run_times": {"this_property": ["HSE06 single point with band energies, 2 runs (8 atoms): 9 s (25 k-points, bands at 1 k-point) and 31 s (108 k-points, bands at 3 k-points) on 16 vCPUs (AMD EPYC).", "HSE06+SOC single point with band energies (8 atoms, 25 k-points, bands at 1 k-point): 54 s on 16 vCPUs (AMD EPYC).", "Together these used 25 vCPU-minutes."]}}